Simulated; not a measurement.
{"formula": "YTe2", "space_group": "P4/nmm", "property": "surface energy and work function", "of": {"face": "(0 0 1)", "termination": "Te, with Y at 0.89 Å beneath it as cut"}, "method": {"name": "r²SCAN+rVV10 on a slab", "program": "dft", "known_error": "In our r²SCAN tests, work functions were 0.2 eV too low on average and up to 0.7 (37 faces of 16 crystals), and five elements' mean surface energies within 21% of measurement; compounds' are untested."}, "notes": ["The surface stress is rough: in our test on one face of a metal, it went from 0.8 to 1.9 N/m with the mesh and the thickness.", "The cut breaks 10.2 Y–Te (3.16 Å) bonds per nm², for the two new faces together.", "The slab is bare and stoichiometric. A learned potential (PET-OMat) chose its cut and starting positions, from which r²SCAN+rVV10 relaxed it. A reconstruction may have been missed, and no other thickness was tried.", "The values leave out spin–orbit coupling.", "The remaining notes are on the crystal's structure and ground state.", "A real form can lie above another if it is made at high pressure or temperature. DFT can also misrank two forms, as r²SCAN puts rutile above anatase, and hcp Co above bcc."], "values": {"surface_energy_J_per_m2": 0.58, "work_function_eV": 4.95, "tensile_surface_stress_averaged_over_directions_N_per_m": 2.2, "outer_atoms_move_out_from_slab_middle_A": {"Te": 0.1}}, "structure": {"origin_choice": 2, "cell": {"a": 4.429, "c": 8.847}, "sites": [["Y", "2c", 0.25, 0.25, 0.271], ["Te", "2a", 0.75, 0.25, 0], ["Te", "2c", 0.25, 0.25, 0.6286]], "relaxed_in": "r²SCAN+rVV10", "starting_structure": "a calculated one from the Materials Project", "slab": {"atoms": 12, "thickness_A": 17.7, "surface_cell": {"a": 4.43, "b": 4.43, "gamma": 90.0}}}, "ground_state": {"method": "r²SCAN+rVV10", "program": "dft", "energy_above_hull_meV_per_atom": 40, "magnetic_order": "none"}, "notes_on_the_results": {"notes": ["Another cut of this face gives 0.5 J/m².", "The remaining notes are on the crystal's structure and ground state.", "Another structure of this formula, one from Alexandria in space group Immm, lies 19 meV per atom below the crystal."]}, "run_times": {"this_property": ["The learned potential PET-OMat, first guess at the structure, which DFT may not use (6 atoms): 11 s on 4 vCPUs (Intel Xeon).", "The learned potential PET-OMat, screening and relaxations of candidate slabs, 3 runs (at most 112 atoms): from 30 s (1 face) to 2.9 min (12 faces) on 16 vCPUs (AMD EPYC), summing to 4.2 min.", "r²SCAN+rVV10 relaxation in a fixed cell, 5 runs (cell with vacuum): from 12 s (12 atoms, 81 k-points, 4 steps) to 2.1 min (48 atoms, 20 k-points, 6 steps) on 16 vCPUs (AMD EPYC), summing to 4.5 min.", "r²SCAN+rVV10 single point, 10 runs: from 7 s (6 atoms, 1,352 k-points) to 1.9 min (48 atoms, 42 k-points, cell with vacuum) on 16 vCPUs (AMD EPYC), summing to 5.5 min.", "r²SCAN+rVV10 single point with band energies (48 atoms, 42 k-points, bands at 17 k-points, cell with vacuum): 2.9 min on 16 vCPUs (AMD EPYC).", "Together these used 4.6 vCPU-hours.", "These runs were for 5 cuts of its faces together."]}}